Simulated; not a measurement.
{"formula": "Ag2HgSnTeSe3", "space_group": "Cm", "property": "Mössbauer parameters", "of": {"nucleus": "119Sn"}, "method": {"name": "r²SCAN+rVV10", "program": "dft", "known_error": "In our tests its isomer shifts missed 27 measured ones by 0.12 mm/s on average, and its splittings were typically a quarter off, and too large for tin(II)."}, "notes": ["The parameters are for atoms at rest. The splitting has the sign of eQVzz, for the excited nucleus's tabulated quadrupole moment Q of −132 mb (Stone, IAEA, INDC(NDS)-0833, 2021).", "The isomer shift is against CaSnO₃ or SnO₂, from the density at the nucleus by a straight line that is fitted to measured shifts. How well it ranks similar crystals hasn't been tested.", "Spin–orbit coupling is left out, which can move the gradients at and beside Hg, Sn and Te. In our tests it moved some heavy elements' by next to nothing, and Bi's in Bi₂Se₃ by over half.", "The remaining notes are on the crystal's structure and ground state.", "r²SCAN+rVV10 puts Cu's and Ag's filled d levels too high, so such a compound's gap is typically 0.6 to 1.1 eV too narrow, and can close."], "structure": {"cell": {"a": 8.707, "b": 8.533, "c": 7.53, "beta": 124.41}, "sites": [["Ag", "4b", 0, 0.227, 0], ["Hg", "2a", 0.4579, 0, 0.4823], ["Sn", "2a", 0.9615, 0, 0.4821], ["Te", "2a", 0.3464, 0, 0.762], ["Se", "2a", 0.8397, 0, 0.7202], ["Se", "4b", 0.3601, 0.2593, 0.2341]], "relaxed_in": "r²SCAN+rVV10", "starting_structure": "a calculated one from the Open Quantum Materials Database"}, "values": {"sites": {"Sn": {"isomer_shift_mm_per_s": 1.79, "quadrupole_splitting_mm_per_s": 0.1, "Vzz_1e21_V_per_m2": -1.24, "asymmetry": 0.3, "Vzz_axis": "towards a neighbouring Se"}}}, "ground_state": {"method": "r²SCAN+rVV10", "program": "dft", "energy_above_hull_meV_per_atom": 33, "magnetic_order": "none"}, "notes_on_the_results": {"notes": ["By Löwdin's projections, Sn's valence shell holds 1.32 s and 2.06 p electrons, of which the p orbital along the axis of Vzz holds 0.68 electrons, and the two across it 0.69 each on average. These counts move charge from anions to cations, so they compare only between sites with like neighbours, and to about 0.03 electron. So small an imbalance says little about the gradient. In a few test crystals an s electron was worth about +3.6 mm/s of shift, and a p electron −0.4."]}, "run_times": {"this_property": ["r²SCAN+rVV10 single point with electric field gradients, 2 runs (8 atoms): 26 s (864 k-points) and 40 s (1,800 k-points) on 16 vCPUs (AMD EPYC).", "r²SCAN+rVV10 single point (8 atoms, 384 k-points): 22 s on 16 vCPUs (AMD EPYC).", "Together these used 23 vCPU-minutes."]}}